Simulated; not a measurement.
{"formula": "Ti4RuBi2", "space_group": "I4/mcm", "property": "Bader charges", "method": {"name": "r²SCAN, with Bader's analysis of the density", "program": "our DFT code", "known_error": "In our tests on over 100 crystals, our DFT code's and VASP's mean charges of an element differed by 0.01 e in the median, and by about 0.3 e at most, in perchlorates, where our DFT code's match a calculation with all the electrons."}, "notes": ["A Bader charge is not an oxidation state: in a salt it's usually smaller, and in an alloy it also counts how the atoms share the space.", "Our own script averages the atoms' charges, and gives any maximum of the density on a bond between two like atoms of a non-metal or metalloid to those atoms.", "Electrons between the atoms, as in an electride, count as an atom's unless the density has a maximum there.", "The values leave out spin–orbit coupling.", "The remaining notes are on the crystal's structure and ground state.", "r²SCAN can give a metal moments that are too large, or that the real one lacks, and can choose the wrong order."], "caution": "The crystal's structure or ground state is in some doubt; see the notes after the results.", "values": {"mean_charges_e": {"Ti": 1.16, "Ru": -2.12, "Bi": -1.26}, "mean_basin_volumes_Å3": {"Ti": 12.6, "Ru": 22.6, "Bi": 35.6}}, "structure": {"cell": {"a": 10.552, "c": 5.176}, "sites": [["Ti", "16k", 0.0823, 0.1983, 0], ["Ru", "4a", 0, 0, 0.25], ["Bi", "8h", 0.1418, 0.6418, 0]], "relaxed_in": "r²SCAN", "starting_structure": "a calculated one from the Open Quantum Materials Database"}, "ground_state": {"method": "r²SCAN", "program": "our DFT code", "energy_above_hull_meV_per_atom": 84, "magnetic_order": "ferromagnetic", "kind_of_order_is_decided_in_this_method": false}, "notes_on_the_results": {"notes": ["The remaining notes are on the crystal's structure and ground state.", "The magnetic order is undecided, since the lowest states are too close to rank with confidence."]}, "run_times": {"this_property": ["Our DFT code, r²SCAN single point with Bader charges (14 atoms, 384 k-points, spin-polarised): 60 s on 16 vCPUs (Intel Xeon)."]}}